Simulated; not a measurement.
{"formula": "FeGeSbO6", "space_group": "P4_2nm", "property": "Bader charges", "method": {"name": "r²SCAN+U (U = 2.5 eV on Fe), with Bader's analysis of the density", "program": "our DFT code", "known_error": "In our tests on over 100 crystals, our DFT code's and VASP's mean charges of an element differed by 0.01 e in the median, and by about 0.3 e at most, in perchlorates, where our DFT code's match a calculation with all the electrons."}, "notes": ["A Bader charge is not an oxidation state: in a salt it's usually smaller, and in an alloy it also counts how the atoms share the space.", "Our own script averages the atoms' charges, and gives any maximum of the density on a bond between two like atoms of a non-metal or metalloid to those atoms.", "The values leave out spin–orbit coupling.", "The remaining notes are on the crystal's structure and ground state.", "In our tests on oxides, the gap in r²SCAN with a U missed measured ones by 0.5 eV on average, and was about as often too wide as too narrow.", "r²SCAN+U can choose the wrong magnetic order, or give one to a crystal that really has none."], "values": {"mean_charges_e": {"Fe": 2.0, "Ge": 2.58, "Sb": 3.11, "O": -1.28}, "mean_basin_volumes_Å3": {"Fe": 7.5, "Ge": 6.1, "Sb": 8.9, "O": 12.0}}, "structure": {"cell": {"a": 4.569, "c": 9.025}, "sites": [["Fe", "2a", 0, 0, 0], ["Ge", "2a", 0, 0, 0.3323], ["Sb", "2a", 0, 0, 0.6668], ["O", "4c", 0.1918, 0.1918, 0.1741], ["O", "4c", 0.1893, 0.1893, 0.4936], ["O", "4c", 0.2037, 0.2037, 0.8306]], "relaxed_in": "r²SCAN+U (U = 2.5 eV on Fe)", "starting_structure": "a guess, made by putting other elements into another crystal's structure, and relaxing or resizing it with learned potentials"}, "ground_state": {"method": "r²SCAN+U", "program": "our DFT code", "energy_above_hull_meV_per_atom": 8, "magnetic_order": "antiferromagnetic"}, "run_times": {"this_property": ["Our DFT code, r²SCAN+U single point with Bader charges (36 atoms, 96 k-points, spin-polarised): 74 s on 16 vCPUs (AMD EPYC)."]}}